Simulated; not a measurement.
{"formula": "SrBePaN3", "space_group": "P2_1/m", "property": "electric field gradients and quadrupole couplings", "method": {"name": "r²SCAN", "program": "dft", "known_error": "In our tests on 74 crystals, 83 quadrupole couplings of various elements lay typically 10% from the measured ones, and within 25% four times in five, though small ones can be far off."}, "notes": ["The gradients are for atoms at rest. Vzz is the tensor's principal value of largest size. A coupling is the size of eQVzz/h, for the isotope's tabulated quadrupole moment Q (Stone, IAEA, INDC(NDS)-0833, 2021). A site's number counts its element's sites in the structure's order. The gradients are calculated with harder PAW data than usual, which can change the gradients at elements other than Pa by about a tenth.", "Spin–orbit coupling is left out, which can move the gradients at and beside Pa. In our tests it moved some heavy elements' by next to nothing, and Bi's in Bi₂Se₃ by over half.", "The remaining notes are on the crystal's structure and ground state.", "Few compounds of Pa have been made, so a missing competing phase is likelier than usual.", "The gap in r²SCAN is typically 20 to 30% too narrow, by our tests.", "With spin–orbit coupling a gap in r²SCAN is usually too narrow, so it needn't be nearer the real one than the gap without."], "caution": "Some of these results are doubtful; see the notes after them.", "structure": {"cell": {"a": 7.098, "b": 3.468, "c": 7.391, "beta": 102.24}, "sites": [["Sr", "2e", 0.226, 0.25, 0.1798], ["Be", "2e", 0.5986, 0.25, 0.0671], ["Pa", "2e", 0.1821, 0.25, 0.6645], ["N", "2e", 0.4808, 0.25, 0.847], ["N", "2e", 0.8415, 0.25, 0.1386], ["N", "2e", 0.853, 0.25, 0.5498]], "relaxed_in": "r²SCAN", "starting_structure": "a calculated one from the Alexandria database"}, "values": {"sites": {"Sr": {"Vzz_1e21_V_per_m2": -5.75, "asymmetry": 0.09, "isotope": "87Sr", "quadrupole_coupling_size_MHz": 42.4, "highest_NQR_line_MHz": 7.06}, "Be": {"Vzz_1e21_V_per_m2": -0.69, "asymmetry": 0.05, "isotope": "9Be", "quadrupole_coupling_size_MHz": 0.883, "highest_NQR_line_MHz": 0.442}, "Pa": {"Vzz_1e21_V_per_m2": 73.3, "asymmetry": 0.39, "Vzz_axis": "at 68° to its shortest bond (to N)"}, "N1": {"Vzz_1e21_V_per_m2": -3.03, "asymmetry": 0.82, "isotope": "14N", "quadrupole_coupling_size_MHz": 1.5, "highest_NQR_line_MHz": 1.43}, "N2": {"Vzz_1e21_V_per_m2": 1.18, "asymmetry": 0.61, "isotope": "14N", "quadrupole_coupling_size_MHz": 0.586, "highest_NQR_line_MHz": 0.529}, "N3": {"Vzz_1e21_V_per_m2": 1.66, "asymmetry": 0.38, "isotope": "14N", "quadrupole_coupling_size_MHz": 0.819, "highest_NQR_line_MHz": 0.693}}}, "ground_state": {"method": "r²SCAN", "program": "dft", "energy_above_hull_meV_per_atom": 46, "magnetic_order": "none"}, "notes_on_the_results": {"notes": ["Where the asymmetry is near 1, Vzz's sign and axis say little."]}, "run_times": {"this_property": ["r²SCAN single point with electric field gradients (12 atoms, 210 k-points, 800 eV cutoff): 2.1 min on 4 vCPUs (Intel Xeon)."]}}